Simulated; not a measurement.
{"formula": "MnSe2", "space_group": "Cmce", "property": "plasma frequency and Fermi velocity", "method": {"name": "r²SCAN+rVV10", "program": "The DFT code and BoltzTraP2 26.3.1", "known_error": "In our tests on 28 metals, its plasma frequencies missed the measured ones by 13% in the median and were mostly too high, most of all in the magnets Fe and FeSn, at 1.7 and 2.6 times the measured."}, "notes": ["BoltzTraP2 interpolated the bands from 296 irreducible k-points. The sums over the Fermi surface are at 300 K, without spin–orbit coupling. The plasma frequency is Drude's, unscreened. All electrons are taken to have one mean free path λ, which isn't calculated. Correlations that make electrons heavier are left out.", "These are the figures of the magnetic order that is given, and can change much with that order.", "The remaining notes are on the crystal's structure and ground state.", "Without a U, r²SCAN+rVV10 can turn an insulating sulfide or selenide with moments into a metal, as r²SCAN did GaV₄S₈ in our tests, though most such metals had no gap in HSE06 either.", "r²SCAN+rVV10 can give a metal moments that are too large, or that the real one lacks, and can choose the wrong order.", "r²SCAN's large moments on Mn made several metals' volumes over 5% too large in our tests."], "structure": {"cell": {"a": 3.573, "b": 6.135, "c": 11.719}, "sites": [["Mn", "4a", 0, 0, 0], ["Se", "8f", 0, 0.1664, 0.381]], "relaxed_in": "r²SCAN+rVV10", "starting_structure": "a calculated one from the Alexandria database"}, "values": {"plasma_frequency_eV": 2.02, "rms_fermi_velocity_1e5_m_per_s": 3.57, "resistivity_times_mean_free_path_1e-16_ohm_m2": 45.4, "lowest_plasma_frequency_eV": 1.84, "highest_plasma_frequency_eV": 2.23, "resistivity_times_mean_free_path_along_best_axis_1e-16_ohm_m2": 37.4, "resistivity_times_mean_free_path_along_worst_axis_1e-16_ohm_m2": 54.1, "spin_polarisation_of_current_percent": 90}, "ground_state": {"method": "r²SCAN+rVV10", "program": "dft", "energy_above_hull_meV_per_atom": 7, "magnetic_order": "ferromagnetic"}, "notes_on_the_results": {"notes": ["The plasma frequency is 2.23 eV along a, 1.99 along c and 1.84 along b, with a root mean square of 2.02.", "The resistivity times λ is 37.4 × 10⁻¹⁶ Ω m² along a, 48.0 along c and 54.1 along b, with a harmonic mean of 45.4.", "The mean plasma frequency is 1.97 eV for the majority spin and 0.46 eV for the minority spin, which add in squares. In these sums the two spins have 0.24 and 0.02 states per eV and atom, with root-mean-square velocities of 3.63 and 2.75 × 10⁵ m/s. With one relaxation time, the current's spin polarisation is 90%, in favour of the majority spin.", "The remaining notes are on the crystal's structure and ground state.", "The crystal lies 7 meV per atom above another structure of this formula, one built by analogy with a form of VSe₂, in space group P-3m1."]}, "run_times": {"this_property": ["r²SCAN+rVV10 single point with band energies, 3 runs (6 atoms, 784 k-points, spin-polarised): from 11 s (bands at 116 k-points) to 20 s (bands at 320 k-points) on 16 vCPUs, summing to 51 s.", "BoltzTraP2, band interpolation and Boltzmann transport, 2 runs (6 atoms, 13 bands): 5 s (116 irreducible k-points) and 6 s (296 irreducible k-points) on 4 vCPUs (Intel Xeon).", "Together these used 14 vCPU-minutes."]}}